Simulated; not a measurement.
{"formula": "La2MgNiO6", "space_group": "R-3", "property": "point defect", "of": {"defect": "Al on Mg's site"}, "method": {"name": "HSE06 supercell at one k-point, with the atoms held where r²SCAN left them after a search in PBEsol, and corrected for its size", "program": "VASP 6.6.1, with our DFT code for the band gap and the permittivities, and pydefect 0.10.1 for the correction"}, "notes": ["Charges from +1 to −1 were calculated, in a supercell of 80 atoms whose images lie 10.8 Å apart. There, at one mean-value k-point, away from Γ, VASP relaxed ten defect structures with PBEsol, and then, with r²SCAN, the best at each charge that the defect held. A relaxation stops, often at its first step in the second functional, once it is predicted to gain under 4 meV more in the first or 8 meV in the second, and that gain is counted. One that runs out of steps may have up to 50 meV left. The size correction (after Kumagai and Oba) uses a static permittivity of 22 to 27 by axis.", "Only the nearest neighbours are listed, so longer bonds may be left out. The host's Ni may turn high-spin beside a defect, which wasn't sought, so lower states may have been missed.", "In such a compound of Ni, HSE06's gap may be too wide as well as too narrow, and the levels' depths err with it.", "The remaining notes are on the crystal's structure and ground state.", "The gap in r²SCAN is typically 20 to 30% too narrow, by our tests."], "caution": "Some of these results are doubtful; see the notes after them.", "values": {"host_band_gap_eV": 2.67, "stable_charges": [1, 0], "further_charges_may_be_stable": true, "transition_levels": [{"charges": "+1/0", "above_valence_band_eV": 1.44, "below_conduction_band_eV": 1.23}]}, "structure": {"cell": {"a": 5.474, "c": 13.174}, "sites": [["La", "6c", 0, 0, 0.2508], ["Mg", "3a", 0, 0, 0], ["Ni", "3b", 0, 0, 0.5], ["O", "18f", 0.0152, 0.4572, 0.2475]], "relaxed_in": "r²SCAN", "starting_structure": "a calculated one from the Materials Project"}, "ground_state": {"method": "r²SCAN", "program": "our DFT code", "energy_above_hull_meV_per_atom": 0, "magnetic_order": "none"}, "notes_on_the_results": {"notes": ["VASP then ran HSE06 on three of the defect's structures and on the perfect cell, with the atoms held. Those are the states that were stable in r²SCAN or might become so, and the hybrid hasn't tested any other charge. The valence-band top is the perfect cell's highest level, moved by r²SCAN's step from its k-point to the true top, and the gap of 2.7 eV is HSE06's by our DFT code.", "As the Fermi level rises through the gap, the defect's charge goes from +1 to 0. (+1/0) lies 1.44 eV above the valence-band top and 1.23 eV below the conduction-band bottom. No negative state was found to be stable in the gap (but no starting structure put a second electron into the first one's distortion).", "Counting from the valence-band top, the study from r²SCAN's energies, in the same gap, has (+1/0) at 2.08 eV. That study's energy at a charge of 0 isn't plain r²SCAN's, whose self-interaction tends to spread a carrier. The trapped electron's energy is taken from its orbital, as calculated in the same structure without that carrier.", "At a charge of +1, it has 6 O at 1.92 Å, where Mg had 6 O at 2.02 Å. At a charge of 0, with one unpaired electron and 71% of the atoms' spin on one Ni, it has 6 O at 1.84 to 1.94 Å, where Mg had 6 O at 2.02 Å.", "At a charge of 0, HSE06 leaves a force of 0.9 eV/Å, net of any in the perfect cell, on an atom, so that state might gain up to some tenths of an eV by relaxing. With self-interaction taken out, the study in r²SCAN traps an electron 0.59 eV from the conduction-band bottom, at a charge of 0. Methods can differ by half an eV or more on such a carrier, even on one structure.", "At a charge of −1 the extra electrons spread widely from each of the search's usual starting structures that settled in PBEsol, whose conduction band lies too low. So four distorted starting structures were relaxed again at a k-point where that band lies 0.14 eV higher. None gave a settled structure with those electrons localised in the gap. A DX centre isn't ruled out."], "on_the_method": {"known_error": "Twenty donors' levels were 0.13 eV from measured ones on average, but the eight deeper than 0.1 eV were 0.3 off and the worst 1.2."}}, "run_times": {"this_property": ["Our DFT code, r²SCAN single point (10 atoms, 98 k-points): 15 s on 4 vCPUs (Intel Xeon).", "Our DFT code, HSE06 single point with band energies (10 atoms, 98 k-points, bands at 1 k-point): 42 s on 16 vCPUs (Intel Xeon).", "Our DFT code, r²SCAN single point with band energies (10 atoms, 162 k-points, bands at 4 k-points): 8 s on 4 vCPUs (Intel Xeon).", "Our DFT code, r²SCAN DFPT Γ-point phonons, permittivity and Born charges with their ground state (10 atoms, 5×5×5 k-mesh, further k-points of its own for the field's response): 14 s on 16 vCPUs (AMD EPYC).", "pydefect, finite-size charge corrections, 14 runs: 2 to 5 s each on 4 vCPUs, summing to 38 s.", "Its runs, timed or not, include those on the perfect crystal, and the semilocal search for the defect's structures."]}}